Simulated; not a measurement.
{"formula": "Sc4Pd3Ga", "space_group": "R-3m", "property": "Bader charges", "method": {"name": "r²SCAN, with Bader's analysis of the density", "program": "our DFT code", "known_error": "In our tests on over 100 crystals, our DFT code's and VASP's mean charges of an element differed by 0.01 e in the median, and by about 0.3 e at most, in perchlorates, where our DFT code's match a calculation with all the electrons."}, "notes": ["A Bader charge is not an oxidation state: in a salt it's usually smaller, and in an alloy it also counts how the atoms share the space.", "Our own script averages the atoms' charges, and gives any maximum of the density on a bond between two like atoms of a non-metal or metalloid to those atoms.", "Electrons between the atoms, as in an electride, count as an atom's unless the density has a maximum there."], "values": {"mean_charges_e": {"Sc": 1.57, "Pd": -1.67, "Ga": -1.25}, "mean_basin_volumes_Å3": {"Sc": 11.2, "Pd": 25.6, "Ga": 23.6}}, "structure": {"cell": {"a": 4.678, "c": 22.955}, "sites": [["Sc", "6c", 0, 0, 0.1224], ["Sc", "6c", 0, 0, 0.3732], ["Pd", "3a", 0, 0, 0], ["Pd", "6c", 0, 0, 0.2458], ["Ga", "3b", 0, 0, 0.5]], "relaxed_in": "r²SCAN", "starting_structure": "a calculated one from the Alexandria database"}, "ground_state": {"method": "r²SCAN", "program": "our DFT code", "energy_above_hull_meV_per_atom": 1, "magnetic_order": "none"}, "run_times": {"this_property": ["Our DFT code, r²SCAN single point with Bader charges (8 atoms, 784 k-points): 22 s on 4 vCPUs (AMD EPYC)."]}}